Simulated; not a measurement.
{"step": "SiOH* → OH* + Si*", "face": "Mo(111)", "about": "Part of a network of reactions for the thermal atomic layer deposition of Mo on itself. The slab was cut from the crystal at rev-vdW-DF2's lattice (a = 3.149 Å), and is 9.7 Å thick, with its lowest 50% of atoms held. In rev-vdW-DF2 its surface energy is 8% above that of the lowest face that was tried, (110). In rev-vdW-DF2's tests of this slab with Cl, CO and an adatom, a finer k-mesh than the energies' moved an energy of adsorption by up to 0.03 eV (1.5%), a wider cell (where the site was the same) by 0.010 eV (0.6%), and more held layers by 0.06 eV (3.7%), where the percentages are of those energies' mean size.", "method": "Plane-wave PAW DFT in our DFT code. rev-vdW-DF2 made the structures and vibrations, from starts that learned potentials proposed, and r²SCAN+rVV10, optB88-vdW and RPBE are single points on those structures. optB88-vdW is close kin to rev-vdW-DF2, so their agreement shows little, and RPBE has no dispersion, so it binds large fragments too weakly. A star marks what is adsorbed. Each fragment is alone in its cell on a clean face, where a film that grows is crowded and rough. Energies are electronic, with no zero-point energy unless they say so. The slab is Mo84, with its lowest 42 atoms held, in a cell of 1.20 nm² by 25 Å, with a dipole correction. Its k-mesh is 2×2 shifted for structures and 3×3 shifted for energies, which are extrapolated from a Gaussian smearing of 0.2 eV. Each energy had a search for lower electronic states. rev-vdW-DF2's also tested for a magnet, and the other methods have spin only where it found one. Wavenumbers are with the slab held still, so by the reduced mass the stretch of a bond to one of its atoms is too low, by up to about half where that atom is much the lighter. Reactants and products are each at their lowest found, and apart, from runs that aren't among those timed here. Atoms count as bonded within 1.22 times the sum of their covalent radii plus 0.1 Å, and hollows of different stacking aren't told apart.", "search": "The learned potential PET-MAD began 18 scans and 40 guesses with the bonds half made, and refined the lowest, which it also tried at 24 other places. Another learned potential climbed from 32 copies of the lowest tops. DFT tried 1 of the lowest paths, and a lower one may exist. Moves between sites and conformers are taken to be faster than the step. One calculator jumped between all these structures, which is the likely cause of any warning on its trajectory's energy.", "known_errors": ["Against 15 barriers of small molecules on Ru, Rh, Ir and NiAl, derived from measurements (three are those of functionals that match molecular beams, one of them RPBE), the mean absolute error was 0.41 eV (46% of the mean size) in rev-vdW-DF2, 0.50 (55%) in r²SCAN+rVV10, 0.35 (39%) in optB88-vdW and 0.16 (18%) in RPBE. On average rev-vdW-DF2 put the 7 from the gas 0.56 eV (77%) too low, the 5 splittings on the surface 0.29 eV (31%) too low and the 3 recombinations 0.28 eV (22%) too high. In rev-vdW-DF2, 29 differences between them of over 0.2 eV (0.87 on average) were 58% off, and 86% had the right sign. So rev-vdW-DF2 missed our pass mark (0.2 eV and 25%, with differences under 50% off and 85% right in sign). RPBE met it. Trends between faces are barely tested. No measured case had a halogen, a precursor or a large ligand, or was on Mo or a silicide.", "A random 162 steps were searched again on PET-MAD alone, about three times as hard and from another seed. In rev-vdW-DF2 its top was over 0.1 eV lower (about 14% of a typical barrier) in 24, and that much higher in 11. Only 10 of the lower ones were converged saddles that lead to the products, and those were at most 0.5 eV lower.", "As a test of the program alone, VASP made r²SCAN+rVV10 single points on the same structures for 1099 steps of smaller fragments without spin. Its barriers differed from our DFT code's by a mean 0.004 eV (0.6% of their mean size), and by at most 0.03."], "outcome": "The top is a saddle that was converged on DFT's forces, with a negative curvature along its mode. DFT relaxations from its two sides gave the structures before and after it. Those could stop at 0.05 eV/Å, so either may be a shelf and no true minimum.", "top_above_the_reactants_eV": {"rev-vdW-DF2": 0.25, "r²SCAN+rVV10": 0.31, "optB88-vdW": 0.24, "RPBE": 0.18, "range": "0.13 eV, 53% of their mean size (0.07 eV without RPBE)"}, "reaction_energy_eV": {"rev-vdW-DF2": -0.46, "r²SCAN+rVV10": -0.56, "optB88-vdW": -0.48, "RPBE": -0.46, "range": "0.10 eV, 20% of their mean size (0.10 eV without RPBE)", "signs": "agree"}, "rates": {"about": "By transition-state theory, at kT/h over the highest in free energy of the top and the two sides, with no tunnelling, diffusion or count of equivalent paths. Where two fragments meet, a constant is per site, and is to be multiplied by both coverages. The adsorbate's atoms vibrate harmonically on a rigid slab, with imaginary modes and those under 50 cm⁻¹ raised to that, which understates the entropy of what is loosely bound.", "°C": [200, 300, 400], "forward": {"rev-vdW-DF2_zero_point_change_to_the_top_eV": -0.04, "rev-vdW-DF2_prefactor_over_the_top_at_300_°C_per_s": "8.8e+12", "log10_rate_constant_per_s": {"rev-vdW-DF2": [10.7, 11.1, 11.4], "r²SCAN+rVV10": [10.0, 10.6, 10.9], "optB88-vdW": [10.8, 11.2, 11.5], "RPBE": [11.4, 11.7, 11.9], "range": [1.4, 1.1, 1.0], "range_without_RPBE": [0.8, 0.6, 0.6]}}, "backward": {"rev-vdW-DF2_zero_point_change_to_the_top_eV": -0.03, "rev-vdW-DF2_prefactor_over_the_top_at_300_°C_per_s": "6.9e+12", "log10_rate_constant_per_s": {"rev-vdW-DF2": [5.5, 6.8, 7.7], "r²SCAN+rVV10": [3.8, 5.4, 6.5], "optB88-vdW": [5.4, 6.7, 7.7], "RPBE": [6.2, 7.4, 8.3], "range": [2.4, 2.0, 1.8], "range_without_RPBE": [1.7, 1.4, 1.2]}}}, "in_rev-vdW-DF2": {"apart": {"SiOH*": "O to 1 Mo; Si to 7 Mo", "OH*": "O to 2 Mo", "Si*": "Si to 7 Mo"}, "along_the_path": {"before": {"eV_against_the_top_on_the_structures_mesh": -0.24, "parting_O1–Si3_Å": 1.81, "bonded": "O to 1 Mo; Si to 7 Mo"}, "top": {"eV_against_the_top_on_the_structures_mesh": 0.0, "parting_O1–Si3_Å": 2.38, "bonded": "O to 1 Mo; Si to 7 Mo"}, "after": {"eV_against_the_top_on_the_structures_mesh": -0.37, "parting_O1–Si3_Å": 3.34, "bonded": "O to 1 Mo; Si to 7 Mo"}}, "at_the_top": {"bonds_to_the_slab_Å": {"O1–Mo(s)": [2.01], "Si3–Mo(s)": [2.52, 2.62, 2.63, 2.79, 2.91, 3.01, 3.02]}, "own_bonds_Å": {"O1–H2": 0.98}, "bader_charge_e": -0.78, "bader_charges_e": {"O1": -1.15, "H2": 0.55, "Si3": -0.19}, "work_function_eV": {"clean": 4.27, "with_it": 4.35}, "d_band_centre_of_the_bonded_atoms_when_clean_eV": -0.17, "largest_move_of_a_slab_atom_Å": 0.21, "wavenumbers_cm-1": "190i 98 167 207 273 420 478 530 3638", "structure_Å": "O1 0.00 0.00 2.07; H2 -0.13 -0.84 2.54; Si3 -2.01 0.41 0.86; Mo(s) 0.64 -0.09 0.17; Mo(s) -1.87 0.38 -1.65; Mo(s) -4.42 0.88 -0.69; Mo(s) -1.06 -2.00 -0.68; Mo(s) -0.22 2.28 -0.68; Mo(s) -2.73 2.80 0.04; Mo(s) -3.56 -1.54 0.04"}}, "run_times": ["a search for a fragment's poses with the learned potential PET-MAD (87 atoms): 324 s on 16 vCPUs (Intel Xeon).", "a search for a step's saddles with the learned potential PET-MAD (87 atoms): 819 s on 16 vCPUs (AMD EPYC).", "rev-vdW-DF2 search for a saddle and its ends in our DFT code, with the learned potential PET-MAD choosing the steps (87 atoms): 1,077 s on 16 vCPUs (AMD EPYC).", "rev-vdW-DF2 relaxation of a slab in our DFT code (84 atoms): 71 s on 16 vCPUs (Intel Xeon).", "rev-vdW-DF2 single point on a slab in our DFT code, with a search for lower electronic states, 3 runs (84 to 87 atoms): 55 to 1,378 s each on 16 vCPUs (AMD EPYC, Intel Xeon).", "r²SCAN+rVV10 single point on a slab in our DFT code, with a search for lower electronic states, 2 runs (84 to 87 atoms): 183 to 231 s each on 16 vCPUs (AMD EPYC).", "optB88-vdW single point on a slab in our DFT code, with a search for lower electronic states, 2 runs (84 to 87 atoms): 81 to 307 s each on 16 vCPUs (Intel Xeon).", "RPBE single point on a slab in our DFT code, with a search for lower electronic states, 2 runs (84 to 87 atoms): 127 to 168 s each on 16 vCPUs (AMD EPYC, Intel Xeon).", "searches for saddles and their ends with a learned potential, and not DFT (87 atoms): 30 s on one shared H100.", "rev-vdW-DF2 force constants of an adsorbate by finite differences in our DFT code (87 atoms): 399 s on 16 vCPUs (AMD EPYC)."]}